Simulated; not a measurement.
{"reaction": "TaCl4(NEtMe) → TaCl4(NHMe) + C2H4", "what": "Loss of an alkene from NEtMe in tetrachloro(ethylmethylamido)tantalum, in the gas", "ligands": {"NEtMe": "ethylmethylamido", "NHMe": "methylamido"}, "about": "Each species is calculated as one uncharged molecule in vacuum, in its lowest form found, whatever its form in a real solid, liquid or vapour. Molecules are chosen to fill series, and some have never been made.", "series": ["Loss of an alkene from X in TaCl4X, in the gas", "Loss of an alkene from NEtMe in Ta(NEtMe)Z4, in the gas"], "method": {"program": "The DFT code, in Gaussian basis sets, with all electrons and scalar relativity (X2C).", "structures": "Shapes, conformers and spins were searched with the learned potential OrbMol-v2. The lowest few of each spin were then relaxed in PBE0-D3(BJ), which also gave the harmonic vibrations. That used x2c-TZVPPall on C and H, and the energies' basis on other atoms.", "energies": "Single points on those structures, each with a search for lower electronic states, in x2c-TZVPPall (quadruple zeta from K on) with added diffuse functions, and with no counterpoise correction. Open shells are unrestricted, and so is a singlet where that lowers it. Each species has the spin that is lowest in ωB97M-V, which is the main method. ωB97M(2) is a double hybrid.", "CCSD(T)": "On restricted Hartree–Fock orbitals, in x2c-TZVPPall, plus MP2's change on going to x2c-QZVPPall with added diffuse functions. Hf to Hg instead have cc-pwCVTZ-PP and cc-pwCVQZ-PP, with core potentials. The valence is correlated, with any shells just under it, and the rest is frozen. It isn't extrapolated to a complete basis.", "thermal_terms": "An ideal gas at 1 bar, of rigid rotors with PBE0-D3(BJ)'s unscaled harmonic vibrations. The entropy of modes under about 100 cm⁻¹ is damped by Grimme's formula. Only one conformer counts, so entropies and free energies of floppy molecules are rough. All the methods share these terms, and the spin–orbit shift.", "charges_and_bond_orders": "Intrinsic charges and spin populations come from the DFT code's own form of intrinsic atomic orbitals, and bond orders are Wiberg–Mayer indices in similar orbitals.", "spin_orbit_coupling": "Its shift is that of self-consistent two-component PBE0, in a triple-zeta basis with spin–orbit core potentials on heavy atoms. A light degenerate radical has its first-order lowering instead, and a free F, Cl or Br atom has its hydride's shift plus that lowering (an atom's from the DFT code's built-in PBE atom)."}, "check_against_measurements": "This kind of step is unchecked, as the check had no such case. On 16 measured enthalpies of reductive elimination (of H2, CH4, SiH4 or a halogen, mostly from groups 13 and 14), ωB97M-V is off by a mean of 11 kJ/mol (3.7%), and passes the marks that were set beforehand.", "check_of_the_search": "Of 139 random reactions that were searched again, with 2.5 times the effort and other random starts, 0 of 263 species and 2 of 32 saddles came out over 4 kJ/mol lower. The largest fall in a barrier was 41 kJ/mol (13%). The reaction enthalpies moved by a mean of 0.1 kJ/mol (0.04%). That leaves out 1 whose repeat hadn't ended.", "products_less_reactants": {"enthalpy_at_298_K_kJ_per_mol": {"ωB97M-V": 84.1, "PBE0-D3(BJ)": 98.5, "r²SCAN-D4": 88.7, "ωB97M(2)": 89.8, "CCSD(T)": 83.2}, "agreement": "The 5 values agree on its sign. They span 15 kJ/mol, or 18% of ωB97M-V's.", "its_parts_kJ_per_mol": {"ωB97M-V electronic energy": 95.0, "spin–orbit shift": 0.2, "PBE0-D3(BJ) zero-point energy": -14.4, "heating to 298 K": 3.2}, "PBE0-D3(BJ)_entropy_at_298_K_J_per_mol_K": 163, "ωB97M-V_Gibbs_energy_at_1_bar_kJ_per_mol": {"298 K": 36, "500 K": 2, "700 K": -31}, "D3(BJ)_dispersion's_part_of_PBE0's_value_kJ_per_mol": 16.5}, "barrier": {"path": "One step, in the reactant's spin, in which a hydrogen moves from the alkyl group's second carbon to the ligand's donor atom, whose bond to that group breaks. No other mechanism was searched, and one may be faster.", "search": "It's the lowest found in 24 tries with the learned potential OrbMol-v2, refined in PBE0-D3(BJ). It was followed downhill to both sides in PBE0-D3(BJ) too.", "check_against_measurements": "This kind of step is unchecked, as the check had no such case. A check on 9 measured activation energies (of β-hydride elimination from alkyls of B, Al and Ga, and of the decay of SiH4, Si2H6 and GeH4) missed its marks, as only 5 gave a saddle in PBE0. With ωB97M-V added for such saddles, 9 of the same cases give one, and ωB97M-V is off by a mean of 10 kJ/mol (6.3%), and most on Si2H6, whose saddle lies under its products. Its changes between like molecules are 83% off, and too few are clear for a verdict.", "from_the_separate_reactants_to_the_saddle_without_tunnelling": {"enthalpy_at_298_K_kJ_per_mol": {"ωB97M-V": 262.2, "PBE0-D3(BJ)": 266.4, "r²SCAN-D4": 257.1, "ωB97M(2)": 259.1, "CCSD(T)": 260.5}, "agreement": "The 5 values agree on its sign. They span 9 kJ/mol, or 4% of ωB97M-V's.", "its_parts_kJ_per_mol": {"ωB97M-V electronic energy": 281.9, "spin–orbit shift": 0.2, "PBE0-D3(BJ) zero-point energy": -21.6, "heating to 298 K": 1.7}, "PBE0-D3(BJ)_entropy_at_298_K_J_per_mol_K": 11, "ωB97M-V_Gibbs_energy_at_1_bar_kJ_per_mol": {"298 K": 259, "500 K": 257, "700 K": 254}, "D3(BJ)_dispersion's_part_of_PBE0's_value_kJ_per_mol": -1.1}, "saddle_in_PBE0-D3(BJ)": {"imaginary_wavenumber_cm⁻¹": 844, "breaking": [{"bond": "C–H", "length_Å": 1.235, "order": 0.51}, {"bond": "N–C", "length_Å": 2.478, "order": 0.14}], "forming": [{"bond": "N–H", "length_Å": 1.85, "order": 0.08}], "moving_hydrogen's_intrinsic_charge_e": 0.34, "centre's_intrinsic_charge_e": 1.3, "atoms_Å": "Ta 0.000 0.000 0.000; Cl 1.243 -1.772 -0.855; Cl -1.631 -1.617 0.681; Cl -0.804 1.281 1.840; Cl 1.947 1.271 0.102; C -3.746 0.047 -1.266; C -3.152 1.136 -0.657; N -0.837 0.700 -1.428; C -0.825 1.296 -2.722; H -2.520 -0.066 -1.357; H -4.137 0.137 -2.272; H -4.038 -0.806 -0.666; H -2.839 1.106 0.384; H -2.965 2.053 -1.201; H -0.157 0.747 -3.391; H -0.478 2.333 -2.673; H -1.821 1.292 -3.189"}}, "rates": {"method": "Transition-state theory for this one path, with no tunnelling or recrossing. It's capped where the step or its reverse would outrun the collisions of hard spheres 5 Å across. It's the forward rate alone, in the high-pressure limit, so a small molecule at a reactor's pressure can be far slower, and a surface far faster. The rates aren't checked against measurements, and an error of 10 kJ/mol changes one 8-fold at 300 °C. The methods share their entropies, whose error can be tenfold too, and isn't in the spread.", "200 °C": {"log10_of_the_rate_per_s": {"ωB97M-V": -15.4, "PBE0-D3(BJ)": -15.9, "r²SCAN-D4": -14.8, "ωB97M(2)": -15.1, "CCSD(T)": -15.2}, "spread_across_methods_in_powers_of_ten": 1.0, "in_ωB97M-V": {"set_by": "the saddle", "ΔH_kJ_per_mol": 263, "log10_of_the_prefactor_of_exp(−ΔH/RT)_per_s": 13.7}}, "300 °C": {"log10_of_the_rate_per_s": {"ωB97M-V": -10.3, "PBE0-D3(BJ)": -10.6, "r²SCAN-D4": -9.8, "ωB97M(2)": -10.0, "CCSD(T)": -10.1}, "spread_across_methods_in_powers_of_ten": 0.8, "in_ωB97M-V": {"set_by": "the saddle", "ΔH_kJ_per_mol": 264, "log10_of_the_prefactor_of_exp(−ΔH/RT)_per_s": 13.8}}, "400 °C": {"log10_of_the_rate_per_s": {"ωB97M-V": -6.6, "PBE0-D3(BJ)": -7.0, "r²SCAN-D4": -6.2, "ωB97M(2)": -6.4, "CCSD(T)": -6.5}, "spread_across_methods_in_powers_of_ten": 0.7, "in_ωB97M-V": {"set_by": "the saddle", "ΔH_kJ_per_mol": 264, "log10_of_the_prefactor_of_exp(−ΔH/RT)_per_s": 13.8}}}, "species": [{"species": "TaCl4(NEtMe)", "name": "tetrachloro(ethylmethylamido)tantalum", "formula": "C3H8Cl4NTa", "spin": "singlet", "starts_relaxed": {"by the learned potential": 32, "by DFT, until clearly higher": 2}, "in_PBE0-D3(BJ)": {"bonds_to_the_centre": [{"ligand": "Cl", "count": 2, "distances_Å": {"Ta–Cl": 2.338}, "bond_order": 0.88, "relaxed_force_constant_N_per_m": 189, "ligand's_intrinsic_charge_e": -0.36}, {"ligand": "Cl", "count": 2, "distances_Å": {"Ta–Cl": 2.309}, "bond_order": 0.95, "relaxed_force_constant_N_per_m": 190, "ligand's_intrinsic_charge_e": -0.32}, {"ligand": "NEtMe", "count": 1, "distances_Å": {"Ta–N": 1.899}, "bond_order": 1.25, "relaxed_force_constant_N_per_m": 440, "ligand's_intrinsic_charge_e": -0.02}], "angles_degrees": {"Cl–Ta–Cl": [87, 88, 142, 165], "Cl–Ta–N": [97, 109]}, "centre's_charge_e": {"intrinsic": 1.37, "Bader": 2.62}, "dipole_moment_D": 4.74, "highest_filled_level_eV": -7.98, "orbital_gap_eV": 5.05, "zero_point_energy_kJ_per_mol": 304.6, "entropy_at_298_K_J_per_mol_K": 505, "strongest_harmonic_infrared_bands_[cm⁻¹,km/mol]": [[356, 155], [383, 143], [918, 48], [1018, 85], [3036, 50]], "atoms_Å": "Ta 0.000 0.000 0.000; Cl -0.907 -2.127 0.344; Cl 1.806 -0.651 1.282; Cl -2.154 0.821 0.172; Cl 0.764 2.193 0.241; C -0.136 -2.141 -3.293; C -0.517 -0.761 -2.795; N 0.443 -0.215 -1.834; C 1.732 0.160 -2.388; H -0.055 -2.838 -2.458; H 0.809 -2.132 -3.836; H -0.906 -2.509 -3.972; H -0.595 -0.047 -3.624; H -1.499 -0.798 -2.319; H 2.371 0.590 -1.619; H 1.589 0.907 -3.175; H 2.239 -0.712 -2.808"}}, {"species": "TaCl4(NHMe)", "name": "tetrachloro(methylamido)tantalum", "formula": "CH4Cl4NTa", "spin": "singlet", "starts_relaxed": {"by the learned potential": 24, "by DFT, until clearly higher": 1}, "in_PBE0-D3(BJ)": {"bonds_to_the_centre": [{"ligand": "Cl", "count": 1, "distances_Å": {"Ta–Cl": 2.331}, "bond_order": 0.9, "relaxed_force_constant_N_per_m": 207, "ligand's_intrinsic_charge_e": -0.34}, {"ligand": "Cl", "count": 2, "distances_Å": {"Ta–Cl": 2.292}, "bond_order": 0.97, "relaxed_force_constant_N_per_m": 236, "ligand's_intrinsic_charge_e": -0.31}, {"ligand": "Cl", "count": 1, "distances_Å": {"Ta–Cl": 2.316}, "bond_order": 0.95, "relaxed_force_constant_N_per_m": 219, "ligand's_intrinsic_charge_e": -0.31}, {"ligand": "NHMe", "count": 1, "distances_Å": {"Ta–N": 1.933}, "bond_order": 1.18, "relaxed_force_constant_N_per_m": 387, "ligand's_intrinsic_charge_e": -0.12}], "angles_degrees": {"Cl–Ta–Cl": [91, 125, 176], "Cl–Ta–N": [88, 118]}, "centre's_charge_e": {"intrinsic": 1.39, "Bader": 2.64}, "dipole_moment_D": 3.16, "highest_filled_level_eV": -8.23, "orbital_gap_eV": 4.99, "zero_point_energy_kJ_per_mol": 156.1, "entropy_at_298_K_J_per_mol_K": 449, "strongest_harmonic_infrared_bands_[cm⁻¹,km/mol]": [[363, 171], [393, 126], [540, 72], [582, 46], [1144, 103]], "atoms_Å": "Ta 0.000 0.000 0.000; Cl -1.680 -1.575 -0.358; Cl 0.358 -0.814 2.112; Cl -1.436 1.710 -0.513; Cl 1.755 1.492 0.239; C 2.238 -0.628 -2.134; N 0.968 -0.822 -1.457; H 2.984 -1.342 -1.777; H 2.112 -0.768 -3.210; H 2.610 0.377 -1.955; H 0.478 -1.627 -1.827"}}, {"species": "C2H4", "name": "ethylene", "formula": "C2H4", "smiles": "C=C", "spin": "singlet"}], "run_times": ["search over shapes, conformers and spins, with the learned potential OrbMol-v2, 3 runs (6 to 17 atoms): 14 to 84 s each on 4 vCPUs (AMD EPYC, Intel Xeon).", "PBE0-D3(BJ) relaxations and vibrations, in the DFT code, 2 runs (11 to 17 atoms): 219 to 437 s each on 8 vCPUs (AMD EPYC).", "single points in four functionals, with PBE0's charges and bond orders, in the DFT code, 3 runs (11 to 17 atoms): 121 to 265 s each on 8 vCPUs (AMD EPYC).", "PBE0-D3(BJ) relaxations and vibrations, in the DFT code (6 atoms): 10 s on 4 vCPUs (AMD EPYC).", "single points in four functionals, with PBE0's charges and bond orders, in the DFT code (6 atoms): 17 s on 4 vCPUs (AMD EPYC).", "PBE0 single points without and with spin–orbit coupling, in the DFT code, 2 runs (17 atoms): 16 to 36 s each on 8 vCPUs (AMD EPYC).", "CCSD(T) in a triple-zeta basis, and MP2 in a quadruple-zeta one, in the DFT code, 2 runs (17 atoms): 723 to 772 s each on 32 vCPUs (AMD EPYC).", "PBE0 single points without and with spin–orbit coupling, in the DFT code, 2 runs (6 to 11 atoms): 3 to 21 s each on 4 vCPUs (AMD EPYC).", "CCSD(T) in a triple-zeta basis, and MP2 in a quadruple-zeta one, in the DFT code (11 atoms): 257 s on 16 vCPUs (AMD EPYC).", "CCSD(T) in a triple-zeta basis, and MP2 in a quadruple-zeta one, in the DFT code (6 atoms): 5 s on 4 vCPUs (AMD EPYC).", "search for the saddle point, with the learned potential OrbMol-v2 (17 atoms): 273 s on 4 vCPUs (Intel Xeon).", "PBE0-D3(BJ) saddle search and vibrations, in the DFT code (17 atoms): 1,678 s on 8 vCPUs (AMD EPYC)."]}